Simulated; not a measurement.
{"formula": "PdPtTe", "space_group": "C2/m", "property": "relaxed structure and formation energy", "method": {"name": "r²SCAN+rVV10", "program": "our DFT code", "known_error": "On layered crystals in our tests, it missed measured formation enthalpies by 0.08 eV per atom and volumes by 1.9% on average. Its competing phases and elements may have used any of our builds. Put on one zero, their energies agreed within 0.13 meV per atom in nine of ten, but about one magnetic run in fifty ended in another state."}, "notes": ["DFT took every step of the relaxation. No distortion of lower symmetry was looked for, except any that an order of spins or orbitals brings, so the crystal may be unstable against one.", "The values with spin–orbit coupling rest on a further run, with no atom moved. All the others leave it out. In our tests on six compounds, our DFT code and VASP differed by 0.01 eV per atom on average in the coupling's effect on the formation energy.", "The hull is built from a list of measured and predicted phases of these elements, in the same method. Most of those were relaxed by a learned potential and then loosely by DFT, which in a few left the potential's cell as it was.", "In our tests the cohesive energies of 22 transition metals missed by 0.4 eV per atom on average, and a compound carries its elements' errors in proportion.", "The states at the Fermi level are averaged over about 0.1 eV.", "The formation energy is relative to fcc Pd (ferromagnetic in r²SCAN+rVV10, unlike the real metal; the moments lower that metal by about 10 meV per Pd atom), fcc Pt and trigonal Te."], "caution": "Some of these results are doubtful; see the notes after them.", "values": {"formation_energy_eV_per_atom": -0.187, "energy_above_hull_meV_per_atom": 111, "cohesive_energy_eV_per_atom": 4.54, "band_gap_eV": 0.0, "states_at_fermi_level_per_eV_per_atom": 0.44, "unenhanced_sommerfeld_coefficient_mJ_per_K2_per_mol_of_atoms": 1.03, "density_g_per_cm3": 11.16, "volume_Å3_per_atom": 21.29, "magnetic_order": "none", "formation_energy_with_spin_orbit_eV_per_atom": -0.159, "band_gap_with_spin_orbit_eV": 0.0, "states_at_fermi_level_with_spin_orbit_per_eV_per_atom": 0.44, "dimensions_of_bonding": 2, "is_polar": false, "nearest_neighbours_Å": {"Pd–Pd": 2.64, "Pt–Te": 2.65}, "neighbours": {"Pd": "3 Pd at 2.64 Å, 6 Pt (3 at 2.71, 1 at 3.14 and 2 at 3.15 Å) and 4 Te (1 at 2.79, 1 at 3.14 and 2 at 3.16 Å)", "Pt": "3 Te at 2.65 Å, 6 Pd (3 at 2.71, 1 at 3.14 and 2 at 3.15 Å) and 1 Pt at 2.96 Å", "Te": "3 Pt at 2.65 Å and 4 Pd (1 at 2.79, 1 at 3.14 and 2 at 3.16 Å)"}, "lowest_mixture_of_other_formulas": [{"formula": "Pd3Te2", "space_group": "R32", "share_of_atoms": 0.556, "formation_energy_eV_per_atom": -0.389, "structure_is_from": "OQMD"}, {"formula": "PtTe", "space_group": "R-3m", "share_of_atoms": 0.222, "formation_energy_eV_per_atom": -0.367, "structure_is_from": "the Materials Project"}, {"formula": "Pt", "share_of_atoms": 0.222}], "energy_above_that_mixture_meV_per_atom": 111, "lower_form_from_a_second_start": {"space_group": "C2/m", "cell": {"a": 7.48, "b": 4.304, "c": 7.659, "beta": 89.8}, "sites": [["Pd", "4i", 0.1665, 0, 0.4426], ["Pt", "4i", 0.4998, 0, 0.3052], ["Te", "4i", 0.1669, 0, 0.8103]]}}, "structure": {"cell": {"a": 7.479, "b": 4.333, "c": 8.258, "beta": 107.31}, "sites": [["Pd", "4i", 0.1488, 0, 0.4448], ["Pt", "4i", 0.4391, 0, 0.3123], ["Te", "4i", 0.2637, 0, 0.7991]], "relaxed_in": "r²SCAN+rVV10", "before_relaxation": {"source": "a calculated one from the Alexandria database", "space_group": "C2/m", "cell": {"a": 7.58, "b": 4.408, "c": 8.89, "beta": 114.05}, "sites": [["Pd", "4i", 0.1416, 0, 0.4454], ["Pt", "4i", 0.4143, 0, 0.3161], ["Te", "4i", 0.3023, 0, 0.7893]]}}, "notes_on_the_results": {"notes": ["The crystal's structure is within 0.1 Å of space group R-3m.", "Through its 4 Te, Pd shares edges with 3 Pd and 3 Pt, and corners with 6 Pd (Pd–Te–Pd 87°) and 6 Pt. Through its 3 Te, Pt shares edges with 3 Pd, and corners with 6 Pd and 6 Pt (Pt–Te–Pt 109 to 110°).", "The strongest bonds, judged by their lengths, form layers, and the shortest contact between those is Te–Te at 4.02 Å.", "Started from a learned potential's guess instead, DFT relaxes the crystal into another form, with space group P-3m1 and 20.55 Å³ per atom, which is 20 meV per atom lower, and which the energy above the hull doesn't count.", "That form is given in the lower symmetry that it has within 0.03 Å.", "Neighbours in that form: Pd has 3 Pd at 2.64 Å, 6 Pt (3 at 2.70, 2 at 3.15 and 1 at 3.16 Å) and 4 Te (1 at 2.82, 2 at 3.15 and 1 at 3.16 Å). Pt has 3 Te at 2.64 Å, 6 Pd (3 at 2.70, 2 at 3.15 and 1 at 3.16 Å) and 1 Pt at 2.98 Å. Te has 3 Pt at 2.64 Å and 4 Pd (1 at 2.82, 2 at 3.15 and 1 at 3.16 Å).", "In that form the strongest bonds, judged by their lengths, form layers, and the shortest contact between those is Te–Te at 3.83 Å.", "The other values and the later notes are of the crystal, and not of that form.", "Another structure of this formula, one built by analogy in space group Pnma, lies 10 meV per atom below the crystal. That structure has a formation energy of −0.197 eV per atom and 19.1 Å³ per atom, and is listed with 12 atoms in its primitive cell. On its own mesh of k-points, that structure's gap is zero in r²SCAN+rVV10.", "No lower state came from starting with parallel spins."]}, "run_times": {"relaxation_and_ground_state": ["The learned potential PET-MAD, first guess at the structure, which DFT may not use (6 atoms): 13 s on 4 vCPUs (AMD EPYC).", "Our DFT code, r²SCAN+rVV10 single point, 8 runs (6 atoms): from 7 s (300 k-points, light settings) to 18 s (75 k-points, spin-polarised) on 4 vCPUs, summing to 95 s.", "Our DFT code, r²SCAN+rVV10 single point, 8 runs (spin-polarised, light settings): from 5 s (6 atoms, 300 k-points) to 25 s (12 atoms, 150 k-points) on 16 vCPUs, summing to 71 s.", "Our DFT code, r²SCAN+rVV10 relaxation, 4 runs (6 atoms): from 13 s (300 k-points, 8 steps) to 34 s (768 k-points, 17 steps) on 16 vCPUs, summing to 1.7 min.", "Our DFT code, r²SCAN+rVV10 relaxation, 2 runs (6 atoms): 17 s (108 k-points, 5 steps) and 36 s (120 k-points, 9 steps) on 4 vCPUs (Intel Xeon).", "Our DFT code, r²SCAN+rVV10 single point with band energies (6 atoms, 384 k-points, bands at 458 k-points): 24 s on 16 vCPUs (Intel Xeon).", "Our DFT code, r²SCAN+rVV10 single point with density of states (6 atoms, 147 k-points, 1,176-point k-mesh for the density of states): 7 s on 16 vCPUs (Intel Xeon).", "Our DFT code, r²SCAN+rVV10+SOC single point with density of states (6 atoms, 147 k-points, 1,176-point k-mesh for the density of states): 16 s on 16 vCPUs (AMD EPYC).", "Together these used 69 vCPU-minutes."]}}